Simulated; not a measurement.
{"formula": "CaAl2Si2O7(OH)2·H2O", "space_group": "Cmcm", "property": "the elastic constants, and the bulk, shear and Young's moduli", "method": {"name": "small strains, starting from the crystal as relaxed in revTPSS", "program": "VASP 6.6.1", "run_in": "revTPSS", "as_run": ["VASP strained the relaxed crystal, in revTPSS."], "in_general": "The cell is strained slightly along each independent direction, its atoms are relaxed, and the elastic constants are read from the stresses, in the ground state's own method and magnetic order. The moduli are Hill's means for a dense polycrystal at 0 K. They say how a perfect crystal gives at first, and nothing of when it yields or breaks. Our DFT code, VASP or ABINIT gives the forces and stresses, and our own scripts fit the constants to them. Outside our DFT code they also relax the atoms, and they correct VASP's stress for its cutoff."}, "notes": ["VASP strained the relaxed crystal, in revTPSS."], "caution": "Some of these results are doubtful; see the notes after them.", "values": {"bulk_modulus_in_GPa": null, "shear_modulus_in_GPa": null, "Young's_modulus_in_GPa": null}, "structure": {"cell": {"a": 5.851, "b": 8.853, "c": 13.185}, "sites": [["Ca", "4c", 0, 0.1653, 0.25], ["Al", "8d", 0.25, 0.25, 0], ["H", "8f", 0, 0.034, 0.5643], ["H", "8f", 0, 0.1653, 0.6882], ["Si", "8f", 0, 0.4819, 0.6325], ["O", "4c", 0, 0.4495, 0.25], ["O", "4c", 0, 0.8962, 0.25], ["O", "8f", 0, 0.1425, 0.5519], ["O", "8f", 0, 0.3606, 0.0645], ["O", "16h", 0.2306, 0.3813, 0.6158]], "relaxed_in": "revTPSS", "starting_structure": "a measured one from the Crystallography Open Database"}, "notes_on_the_results": {"notes": ["Stiffness: a strain of about 1% moves atoms by up to 0.27 Å, too far for the stresses to be taken as linear in it, so there are no reliable elastic constants. The crystal is very soft along that motion, or unstable. Atoms of the site O2 move furthest, one of them roughly along a, under the strain ε₃ = −1%, ε₆ = +1.5% (x along a and y in the plane of a and b).", "A linear fit to the stresses all the same gives, in GPa, C₁₁ = 223, C₁₂ = 58.2, C₁₃ = 63.4, C₂₂ = 216, C₂₃ = 73.1, C₃₃ = 279, C₄₄ = 57.6, C₅₅ = 60.6, C₆₆ = −34.5 (atoms relaxed under strains of about 1%, x along a and y in the plane of a and b). By those the crystal would be mechanically unstable. These numbers may be far off, and don't count as results."]}, "run_times": {"this_calculation": ["The learned potential PET-OMat, finite-difference Hessian to precondition DFT's relaxation, 6 runs (38 atoms): 20 to 23 s each on 4 vCPUs (AMD EPYC), summing to 2.1 min.", "VASP, revTPSS relaxation in a fixed cell for the elastic constants, 6 runs (38 atoms, 64 k-points): from 8.2 min (3 steps) to 81 min (22 steps) on 16 vCPUs, summing to 2.8 h.", "Together these used 44 vCPU-hours."]}}